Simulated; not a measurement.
{"formula": "C7H13N3O5", "space_group": "P2_1", "property": "orbital make-up of the electronic states", "method": {"name": "r²SCAN+rVV10, with Löwdin's projections of the states", "program": "our DFT code", "known_error": "In our tests on 61 crystals, our DFT code and VASP agreed within 0.05 eV on a centre and 1 point on a share nine times in ten, but another choice of orbitals often changes a share by 10 to 60% of itself, and typically moves a centre by 0.1 eV, or by 0.3 for an early metal's d and 0.7 for a metal's p."}, "notes": ["Our DFT code projects the states on free atoms' orbitals, made orthogonal by Löwdin's method, and our own script averages over energy, so counts and shares are approximate.", "A shell's centre is the mean energy of the middle 80% of its filled states, over all its element's atoms, and its marks are the means around their 10% and 90% points. Its count includes its share of the bonds, so a formally empty shell has one too.", "Energies are from the valence-band top, and states are counted down to −12 eV. A shell may have gaps between its marks, so its centre is a mean and needn't be a level. Weight in a distant band can pull a mark far out, and the centre too.", "The shares of the highest filled and the lowest empty state are means over any states that are degenerate with them. Those within 0.3 eV can differ, since a flatter band nearby can outweigh that state.", "The rest of the states lies in shells that aren't named, such as most elements' outer s, or in no orbital, as between the atoms.", "The remaining notes are on the crystal's structure and ground state.", "In a crystal of molecules, the gap in r²SCAN+rVV10 was typically 35 to 45% narrower than by G₀W₀ in our tests."], "caution": "Some of these results are doubtful; see the notes after them.", "values": {"filled_shells": {"C 2p": {"electrons_per_atom": 2.6, "centre_eV": -5.28, "lower_mark_eV": -8.9, "upper_mark_eV": -1.5}, "H 1s": {"electrons_per_atom": 0.6, "centre_eV": -5.24, "lower_mark_eV": -10.1, "upper_mark_eV": -1.3}, "O 2p": {"electrons_per_atom": 4.7, "centre_eV": -3.55, "lower_mark_eV": -8.3, "upper_mark_eV": -0.5}, "N 2p": {"electrons_per_atom": 3.0, "centre_eV": -4.56, "lower_mark_eV": -7.7, "upper_mark_eV": -0.3}}, "shares_within_0.3_eV_of_the_valence_band_top_percent": {"O 2p": 44, "N 2p": 29, "C 2p": 19, "H 1s": 5, "the rest": 3}, "shares_within_0.3_eV_of_the_conduction_band_bottom_percent": {"N 2p": 81, "C 2p": 5, "H 1s": 3, "the rest": 11}, "shares_of_the_highest_filled_state_percent": {"N 2p": 45, "O 2p": 33, "C 2p": 16, "H 1s": 3, "the rest": 3}, "shares_of_the_lowest_empty_state_percent": {"N 2p": 79, "H 1s": 4, "C 2p": 4, "the rest": 13}}, "structure": {"cell": {"a": 5.723, "b": 7.717, "c": 10.664, "beta": 101.33}, "sites": [["C", "2a", 0.0029, 0, 0.0955], ["C", "2a", 0.0554, 0.788, 0.6395], ["C", "2a", 0.0939, 0.1205, 0.2062], ["C", "2a", 0.1413, 0.2229, 0.4682], ["C", "2a", 0.1681, 0.0296, 0.7699], ["C", "2a", 0.2903, 0.039, 0.3067], ["C", "2a", 0.3587, 0.1712, 0.4146], ["H", "2a", 0.073, 0.1099, 0.511], ["H", "2a", 0.0605, 0.886, 0.3725], ["H", "2a", 0.0918, 0.3905, 0.8732], ["H", "2a", 0.0936, 0.1498, 0.7971], ["H", "2a", 0.1527, 0.9513, 0.057], ["H", "2a", 0.1634, 0.2391, 0.1702], ["H", "2a", 0.2223, 0.8057, 0.6054], ["H", "2a", 0.2287, 0.9504, 0.8548], ["H", "2a", 0.2779, 0.4466, 0.5346], ["H", "2a", 0.3191, 0.0565, 0.7234], ["H", "2a", 0.3897, 0.6948, 0.4313], ["H", "2a", 0.4247, 0.2874, 0.3731], ["H", "2a", 0.4467, 0.0133, 0.2646], ["O", "2a", 0.0186, 0.4449, 0.3166], ["O", "2a", 0.1081, 0.6619, 0.738], ["O", "2a", 0.1978, 0.3477, 0.5671], ["O", "2a", 0.2193, 0.8766, 0.35], ["O", "2a", 0.4604, 0.6008, 0.4883], ["N", "2a", 0.152, 0.5886, 1.012], ["N", "2a", 0.3411, 0.6474, 0.995], ["N", "2a", 0.479, 0.2105, 0.0049]], "relaxed_in": "r²SCAN+rVV10", "starting_structure": "a measured one from the Crystallography Open Database"}, "ground_state": {"method": "r²SCAN+rVV10", "program": "our DFT code", "energy_above_hull_meV_per_atom": 317, "magnetic_order": "none"}, "notes_on_the_results": {"notes": ["What a shell has below the lowest energy that is counted, as in the 2s bands of N, O and F, is left out, so its count can be short. That limit may run through a band here, so the marks and centres of H 1s may depend on it.", "The remaining notes are on the crystal's structure and ground state.", "Its volume ends 6% smaller than in the measured structure from which it began. The calculation leaves out thermal and zero-point expansion."]}, "run_times": {"this_property": ["Our DFT code, r²SCAN+rVV10 single point with density of states (56 atoms, 60 k-points, 420-point k-mesh for the density of states): 2.1 min on 16 vCPUs (AMD EPYC)."]}}